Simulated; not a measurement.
{"formula": "BaMgO2", "space_group": "P4/nmm", "property": "point defect", "of": {"defect": "Li on Mg's site"}, "method": {"name": "HSE06 supercell at one k-point, with the atoms held where r²SCAN left them after a search in PBEsol, and corrected for its size", "program": "VASP 6.6.1, with our DFT code for the band gap and the permittivities, and pydefect 0.10.1 for the correction", "known_error": "Only two deep acceptors' levels were checked, which were 0.06 and 0.13 eV deeper than measured; it binds localised holes less deeply than our study in r²SCAN, by up to 2 eV in the widest gaps."}, "notes": ["Charges from +3 to −1 were calculated, in a supercell of 64 atoms whose images lie 11.1 Å apart. There, at one mean-value k-point, away from Γ, VASP relaxed 15 defect structures with PBEsol, and then, with r²SCAN, the best at each charge that the defect held. A relaxation stops, often at its first step in the second functional, once it is predicted to gain under 4 meV more in the first or 8 meV in the second, and that gain is counted. One that runs out of steps may have up to 50 meV left. The size correction (after Kumagai and Oba) uses a static permittivity of 19.3 to 19.4 by axis.", "This Li has no valence electron left to give once the defect's charge is −1, so at +1 the further holes are on the host's atoms. Only the nearest neighbours are listed, so longer bonds may be left out.", "The remaining notes are on the crystal's structure and ground state.", "The gap in r²SCAN is typically 20 to 30% too narrow, by our tests."], "caution": "Some of these results are doubtful; see the notes after them.", "values": {"host_band_gap_eV": 4.19, "stable_charges": [1, 0, -1], "further_charges_may_be_stable": true, "transition_levels": [{"charges": "+1/0", "above_valence_band_eV": 0.27, "below_conduction_band_eV": 3.91}, {"charges": "0/-1", "above_valence_band_eV": 0.78, "below_conduction_band_eV": 3.41}]}, "structure": {"origin_choice": 2, "cell": {"a": 3.935, "c": 7.799}, "sites": [["Ba", "2c", 0.25, 0.25, 0.3227], ["Mg", "2c", 0.25, 0.25, 0.921], ["O", "2a", 0.75, 0.25, 0], ["O", "2c", 0.25, 0.25, 0.6609]], "relaxed_in": "r²SCAN", "starting_structure": "a calculated one from the Alexandria database"}, "ground_state": {"method": "r²SCAN", "program": "our DFT code", "energy_above_hull_meV_per_atom": 35, "magnetic_order": "none"}, "notes_on_the_results": {"notes": ["VASP then ran HSE06 on three of the defect's structures and on the perfect cell, with the atoms held. Those are the states that were stable in r²SCAN or might become so, and the hybrid hasn't tested any other charge. The valence-band top is the perfect cell's highest level, moved by r²SCAN's step from its k-point to the true top, and the gap of 4.2 eV is HSE06's by our DFT code.", "As the Fermi level rises through the gap, the defect's charge goes from +1 to 0, then −1. (+1/0) lies 0.27 eV above the valence-band top and 3.91 eV below the conduction-band bottom. (0/−1) lies 0.78 eV above the valence-band top and 3.41 eV below the conduction-band bottom.", "Counting from the valence-band top, the study from r²SCAN's energies, in the same gap, has (0/−1) at 1.20 eV. That study's energy at a charge of 0 isn't plain r²SCAN's, whose self-interaction tends to spread a carrier. The trapped hole's energy is taken from its orbital, as calculated in the same structure without that carrier.", "At a charge of −1, it has 5 O at 2.14 Å, where Mg had 5 O at 2.03 to 2.06 Å. At a charge of 0, with one unpaired electron and 93% of the atoms' spin on four O, it has 5 O at 2.05 to 2.21 Å, where Mg had 5 O at 2.03 to 2.06 Å. At a charge of +1, it has 5 O at 1.89 to 2.18 Å, where Mg had 5 O at 2.03 to 2.06 Å, and lies 0.3 Å off the site, and one O atom has moved 1.3 Å off its site, and two O have formed a bond of 1.53 Å.", "With self-interaction taken out, the study in r²SCAN traps a hole 1.20 eV from the valence-band top, at a charge of 0. Methods can differ by half an eV or more on such a carrier, even on one structure.", "No starting structure put a second hole into the first one's distortion, so a state with two may lie lower than any here, which would deepen its level or add one.", "In the study in r²SCAN, the last hole at a charge of +1 is bound hardly more deeply, if at all, than one that traps itself in the perfect crystal, which gains 0.67 eV with its self-interaction avoided. So it may belong or pass to the host, and that charge may not be stable. HSE06 often makes so wide a gap too narrow, by a few tenths of an eV or, in the widest, by over 2 eV, so levels may lie further from one edge or both than is given, and one just inside the true gap may be missed."]}, "run_times": {"this_property": ["Our DFT code, r²SCAN single point (8 atoms, 64 k-points): 3 s on 4 vCPUs (AMD EPYC).", "Our DFT code, HSE06 single point with band energies (8 atoms, 75 k-points, bands at 3 k-points): 34 s on 16 vCPUs (Intel Xeon).", "Our DFT code, r²SCAN single point with band energies (8 atoms, 144 k-points, bands at 4 k-points): 4 s on 4 vCPUs (AMD EPYC).", "Our DFT code, r²SCAN DFPT Γ-point phonons, permittivity and Born charges with their ground state (8 atoms, 64 k-points, further k-points of its own for the field's response): 36 s on 4 vCPUs (AMD EPYC).", "pydefect, finite-size charge corrections, 20 runs: 2 to 3 s each on 4 vCPUs, summing to 42 s.", "Its runs, timed or not, include those on the perfect crystal, and the semilocal search for the defect's structures."]}}